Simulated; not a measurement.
{"formula": "Pr4NS3Cl3", "space_group": "P6_3mc", "property": "band gap", "method": {"name": "HSE06, without phonons or spin–orbit coupling", "program": "our DFT code", "known_error": "In our tests on six semiconductors with 4f electrons in the core, HSE06's gap was narrower than the measured one, mostly an edge of absorption, by 0.35 eV on average and by up to 0.6."}, "notes": ["HSE06's band edges were sought on its k-mesh, at points where the ground state's bands lie at or near their edges, and where its own levels pointed to a narrower gap. So a place that symmetry doesn't fix is usually taken from those bands, and is only rough.", "Real 4f levels can lie within the gap, and absorb light below it.", "Coordinates of k are in the reciprocal axes of the conventional cell.", "The remaining notes are on the crystal's structure and ground state.", "Pr is calculated as trivalent, with its 4f electrons held in the core, so their moment and levels are left out. Its PAW file is pslibrary's, regenerated with an added f projector that was set by agreement with VASP."], "values": {"band_gap_eV": 4.0, "gap_type": "direct", "valence_top_at": "near k = (0.09, 0.01, 0)", "conduction_bottom_at": "near k = (0.09, 0.01, 0)", "least_direct_gap_eV": 4.0}, "structure": {"cell": {"a": 9.407, "c": 6.938}, "sites": [["Pr", "2b", "1/3", "2/3", 0], ["Pr", "6c", 0.2014, 0.7986, 0.4639], ["N", "2b", "1/3", "2/3", 0.3438], ["S", "6c", 0.4682, 0.5318, 0.743], ["Cl", "6c", 0.1312, 0.8688, 0.0729]], "relaxed_in": "r²SCAN", "starting_structure": "a measured one from the Crystallography Open Database"}, "ground_state": {"method": "r²SCAN", "program": "our DFT code", "energy_above_hull_meV_per_atom": 0, "band_gap_eV": 3.42, "magnetic_order_without_4f_moments": "none"}, "run_times": {"this_property": ["Our DFT code, HSE06 single point with band energies (22 atoms, 12 k-points, bands at 9 k-points): 6.3 min on 16 vCPUs (AMD EPYC)."]}}